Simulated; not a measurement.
{"film": "amorphous La₂Si₂O₇", "gas": "Ne", "method": "Plane-wave PAW DFT in VASP 6.6.1, at Γ, in fixed periodic cells with one neutral molecule or atom of the gas. The learned potential PET-MAD-S 1.6, with D3, proposed the sites and paths, and chose the optimiser's steps. Any structure here was then relaxed on r²SCAN+rVV10's own forces, with a cutoff of 400 eV and VASP's standard PAW datasets for most non-metals. Those settings also gave the vibrations, and leave multiple bonds such as N₂'s about 1% too long. Energies are single points at those structures, with more accurate datasets and a cutoff of 600 eV, in r²SCAN+rVV10, rev-vdW-DF2, PBE0-D3(BJ) and r²SCAN. The last lacks long-range dispersion, and any of them may prefer another site or path than the first's. Spin is assumed to be absent. Energies have no zero-point or thermal term, unless they say so.", "cells": "The film is modelled by 6 periodic cells, with no surface, which were chosen from 8 for a low energy, a wide gap and few dangling bonds. First the learned potential PET-MAD-S 1.6 quenched them from the melt at a median of about 70 K/ps, with springs to keep hot anions from pairing. r²SCAN, in an earlier build of our DFT code, then aged each by keeping whichever of over 100 local disturbances lowered it, and r²SCAN+rVV10 relaxed it to zero stress. This case tried 5 of them, with their atoms relaxed again in VASP.", "check_against_measurements": "This case has no verdict of its own. r²SCAN+rVV10's medians, with zero-point energy, were compared with measurements by marks that were set beforehand. For He, Ne, H₂, O₂, Ar and N₂ in plain, melt-quenched amorphous SiO₂ they're 0.07 eV from silica glass's heats of solution on average, and five bind too strongly. That passes the mark of 0.1 eV, but is 64% of their mean size, so it shows little more than that they're small. SiO₂ of ordinary density that was built by bond switching does the same.", "known_errors": "These are in r²SCAN+rVV10, with percentages of the values' mean size. A case's cells scatter by 0.12 eV (33%) on average, as a standard deviation, so a median of five is itself rough. In cells of 22 films, nearly all of light elements, eight k-points, relaxing at the final settings, or single points in a second code (our DFT code) each moved the value by at most 0.006 eV (under 2%) on average, as did eight copies of the cell with one molecule, in the learned potential. A harder search from another seed found a site more than 0.05 eV lower in 1 of 30 cells, by 0.38 eV (57% of that one).", "film_alone": {"atoms_in_a_cell": {"La": 20, "O": 70, "Si": 20}, "density_g_per_cm3": 4.71, "median_gap_at_Γ_eV": {"r²SCAN+rVV10": 4.51, "rev-vdW-DF2": 3.98, "PBE0-D3(BJ)": 6.59, "r²SCAN": 4.6}}, "definitions": "A cell's energy of solution is that of moving one molecule or atom from the vacuum to the lowest site found in that cell, and is negative where it binds. The gas has to stay whole, with no new covalent bond, though it may bind to a metal's ion, and H₂O, NH₃, HF and H₂ to any cation. The potential relaxed it from dozens of starts in each cell, and r²SCAN+rVV10 from the lowest few of those. A real film also has rare sites that cells so small lack, which could hold the first of a gas more tightly. The gas's vibrations are harmonic, with the film held. One whose force constant is negative or under 0.05 eV/Å² is listed as soft, and is raised to that wherever it's used. The film's strain energy is that of its atoms as they stand, with the gas taken away, minus the relaxed film's. Two of the film's atoms count as bonded up to 0.33 Å beyond their covalent radii's sum, but not a metal to a metal, Si or Ge, nor two cations that only share an edge. A bond is listed as broken or made only if their distance also changes by more than 0.5 Å.", "cells_with_a_value": 5, "doubts": ["Some of these results are doubtful; see the notes after them."], "median_energy_of_solution_eV": {"r²SCAN+rVV10": -0.01, "rev-vdW-DF2": 0.15, "PBE0-D3(BJ)": 0.16, "r²SCAN": 0.14}, "methods_with_dispersion_agree": {"on_the_sign": false, "spread_eV": 0.17}, "r²SCAN+rVV10's_median_with_the_gas's_zero-point_energy_eV": 0.02, "by_cell": {"cell 1": {"energy_above_the_free_gas_eV": {"r²SCAN+rVV10": 0.01, "rev-vdW-DF2": 0.19, "PBE0-D3(BJ)": 0.16, "r²SCAN": 0.15}, "r²SCAN+rVV10": {"zero-point_energy_above_the_free_gas's_eV": 0.03, "gas's_wavenumbers_per_cm": [120, 150, 190], "nearest_contacts_Å": "Ne···O 2.59, Ne···O 2.65, Ne···O 2.66, Ne···O 2.74, Ne···O 2.80, Ne···O 2.86", "gas's_Bader_charge": -0.04, "from_its_centre_to_the_untouched_film's_nearest_atom_Å": 2.55, "film's_largest_move_Å": "O 0.10", "film's_strain_energy_eV": 0.03, "film's_bonds_changed": "none", "film's_atoms_within_4_Å_of_that_centre": "O -0.29 2.33 1.10; O 1.50 -1.50 1.60; O -2.50 0.48 0.78; O 1.56 -0.62 -2.17; O 0.22 1.70 -2.22; O -0.67 -2.73 0.53; La -0.50 -1.94 -2.04; O -2.35 1.43 -1.53; Si -3.08 0.21 -0.69; O -2.67 -1.28 -1.19; Si 1.59 0.91 -2.71; Si 0.45 -2.76 1.71; O 2.08 1.36 2.14; Si -1.30 1.46 -2.81; La 1.84 2.93 0.11; O -1.31 -0.03 -3.46; La 3.10 -2.03 -0.06; Si -3.02 0.03 2.25; La 0.05 1.61 3.43; O 3.76 0.35 0.37; O 1.60 -3.22 -1.59; O 2.79 1.81 -2.13; O -2.03 0.52 3.41"}}, "cell 2": {"energy_above_the_free_gas_eV": {"r²SCAN+rVV10": -0.01, "rev-vdW-DF2": 0.15, "PBE0-D3(BJ)": 0.18, "r²SCAN": 0.14}, "r²SCAN+rVV10": {"zero-point_energy_above_the_free_gas's_eV": 0.02, "gas's_wavenumbers_per_cm": [80, 130, 180], "nearest_contacts_Å": "Ne···O 2.61, Ne···O 2.76, Ne···O 2.84, Ne···O 2.87, Ne···O 2.88, Ne···La 2.94", "gas's_Bader_charge": -0.04, "from_its_centre_to_the_untouched_film's_nearest_atom_Å": 2.6, "film's_largest_move_Å": "O 1.54", "film's_strain_energy_eV": 0.04, "film's_bonds_changed": {"broken": {"La–O": 6}, "made": {"La–O": 4}}, "film's_atoms_within_4_Å_of_that_centre": "O -2.28 0.16 -1.26; O 2.28 -1.54 0.24; O -0.06 -0.88 -2.70; O -0.77 1.27 2.46; O 1.51 2.01 1.42; La 1.74 -0.33 2.35; O -0.87 2.33 -1.66; O -0.55 -1.38 2.61; O 2.78 0.80 -0.96; La 1.09 1.35 -2.66; Si -2.34 1.78 -1.31; Si 0.15 2.57 2.08; Si 3.25 -0.73 -0.72; O -2.85 -1.89 0.25; La -2.64 -0.26 2.23; O -2.75 2.21 0.28; La 1.00 -2.88 -1.92; Si -3.43 -0.93 -0.91; O -0.68 3.64 1.11"}}, "cell 3": {"energy_above_the_free_gas_eV": {"r²SCAN+rVV10": -0.19, "rev-vdW-DF2": -0.08, "PBE0-D3(BJ)": -0.07, "r²SCAN": -0.06}, "r²SCAN+rVV10": {"zero-point_energy_above_the_free_gas's_eV": 0.02, "gas's_wavenumbers_per_cm": [60, 90, 100], "nearest_contacts_Å": "Ne···O 2.92, Ne···O 2.99, Ne···La 3.03, Ne···O 3.12, Ne···O 3.13, Ne···O 3.20", "gas's_Bader_charge": -0.03, "from_its_centre_to_the_untouched_film's_nearest_atom_Å": 2.91, "film's_largest_move_Å": "O 0.03", "film's_strain_energy_eV": 0.0, "film's_bonds_changed": "none", "film's_atoms_within_4_Å_of_that_centre": "O 1.01 1.02 -2.54; O 0.56 2.47 1.58; La -2.70 -1.13 0.78; O -1.78 -2.48 -0.63; O 1.31 -2.82 0.38; O -0.69 -0.92 -2.99; O -1.13 2.95 -0.60; Si -0.90 2.93 1.00; O 2.67 -1.09 1.62; La 0.53 -2.72 -1.89; O -1.45 -0.15 3.03; O -2.18 2.07 1.58; O 2.92 -1.36 -1.13; Si 2.74 -2.09 0.31; La 0.72 0.97 3.46; Si 0.48 -0.04 -3.64; O -3.78 -0.01 -1.00; O -1.32 -2.69 2.62"}}, "cell 4": {"energy_above_the_free_gas_eV": {"r²SCAN+rVV10": -0.12, "rev-vdW-DF2": 0.0, "PBE0-D3(BJ)": 0.0, "r²SCAN": 0.01}, "r²SCAN+rVV10": {"zero-point_energy_above_the_free_gas's_eV": 0.02, "gas's_wavenumbers_per_cm": [50, 110, 150], "nearest_contacts_Å": "Ne···O 2.73, Ne···O 2.83, Ne···O 2.87, Ne···O 2.91, Ne···O 3.00, Ne···O 3.02", "gas's_Bader_charge": -0.03, "from_its_centre_to_the_untouched_film's_nearest_atom_Å": 2.68, "film's_largest_move_Å": "O 0.06", "film's_strain_energy_eV": 0.01, "film's_bonds_changed": "none", "film's_atoms_within_4_Å_of_that_centre": "O 1.36 1.93 1.37; O -1.58 -1.78 -1.52; O -0.16 -0.54 2.81; O -0.29 0.80 -2.78; O -0.31 -2.96 0.38; O 2.46 -0.91 -1.51; Si -1.80 -2.60 -0.16; O -1.30 2.27 1.79; O -2.52 -1.76 1.10; La 0.90 -2.62 -1.76; O -2.50 1.58 -1.46; Si -1.21 2.06 -2.39; O -0.44 3.12 -1.38; Si 0.18 2.73 2.22; La 2.08 -0.01 2.90; La 2.24 1.21 -2.60; O 2.11 -2.43 1.83; O 2.89 2.30 -0.79; Si 2.87 2.38 0.81; La -0.34 -2.72 2.88; Si -3.78 -0.69 1.09"}}, "cell 5": {"energy_above_the_free_gas_eV": {"r²SCAN+rVV10": 0.12, "rev-vdW-DF2": 0.3, "PBE0-D3(BJ)": 0.24, "r²SCAN": 0.26}, "r²SCAN+rVV10": {"zero-point_energy_above_the_free_gas's_eV": 0.03, "gas's_wavenumbers_per_cm": [120, 150, 200], "nearest_contacts_Å": "Ne···O 2.57, Ne···O 2.62, Ne···O 2.65, Ne···O 2.66, Ne···Si 2.75, Ne···O 2.84", "gas's_Bader_charge": -0.04, "from_its_centre_to_the_untouched_film's_nearest_atom_Å": 2.39, "film's_largest_move_Å": "O 0.27", "film's_strain_energy_eV": 0.07, "film's_bonds_changed": "none", "film's_atoms_within_4_Å_of_that_centre": "O 0.33 1.83 1.77; O 0.05 -0.08 -2.62; O 0.23 -1.93 1.79; O -2.22 0.68 -1.31; Si 0.97 -2.53 0.46; O 2.60 1.08 -0.41; O 2.34 -1.59 0.38; O 0.28 -2.90 -0.89; Si -1.56 0.02 -2.62; O -2.31 -1.26 1.55; Si 3.25 -0.17 0.30; Si -1.15 -1.60 2.62; Si -0.43 3.14 1.15; La -3.20 0.74 0.86; O -1.89 2.88 0.47; O 0.68 3.78 0.18; O -0.99 -0.52 3.79; La 2.57 2.77 1.30"}}}, "notes_on_the_results": {"doubts": ["At cell 2's lowest site, the film has settled 0.12 eV below its first form, even with the gas taken out, so that energy counts from the settled film.", "At cell 2's lowest site, the relaxation stopped at its limit, with forces of up to 0.05 eV/Å.", "At cell 3's lowest site, the relaxation stopped at its limit, with forces of up to 0.04 eV/Å."]}, "run_times": ["r²SCAN+rVV10 relaxation and vibrations of the free gas, in VASP (1 atoms): 50 s on 16 vCPUs (AMD EPYC).", "single points in r²SCAN+rVV10, then rev-vdW-DF2, then r²SCAN, then PBE0-D3(BJ), in VASP, 17 runs (1 to 111 atoms): 209 to 8,120 s each on 16 vCPUs (AMD EPYC, Intel Xeon).", "r²SCAN+rVV10 relaxation of the film alone, in VASP, 10 runs (110 atoms): 386 to 10,262 s each on 16 vCPUs (AMD EPYC, Intel Xeon).", "the search for sites and paths with the learned potential PET-MAD-S 1.6, 5 runs (111 atoms): 1,902 to 6,687 s each on 16 vCPUs (AMD EPYC, Intel Xeon).", "r²SCAN+rVV10 relaxation of the gas at a site, in VASP, 14 runs (111 atoms): 484 to 7,693 s each on 16 vCPUs (AMD EPYC, Intel Xeon).", "r²SCAN+rVV10 search for the saddle at a top, in VASP, 33 runs (111 atoms): 775 to 26,402 s each on 16 vCPUs (AMD EPYC, Intel Xeon).", "a search for the saddle at a top, in VASP, with no result as it passed its time limit, 2 runs: 28,804 s each on 16 vCPUs (AMD EPYC, Intel Xeon).", "r²SCAN+rVV10 search for the saddle at a top, in VASP, 2 runs (111 atoms): 1,796 to 9,189 s each on 32 vCPUs (Intel Xeon).", "r²SCAN+rVV10 relaxations from both sides of the highest top, in VASP, 5 runs (111 atoms): 4,300 to 18,844 s each on 16 vCPUs (AMD EPYC, Intel Xeon).", "single points in r²SCAN+rVV10, in VASP, 10 runs (110 atoms): 589 to 2,356 s each on 16 vCPUs (AMD EPYC, Intel Xeon).", "r²SCAN+rVV10 vibrations of the gas in the held film, in VASP, 10 runs (111 atoms): 867 to 1,676 s each on 16 vCPUs (AMD EPYC, Intel Xeon).", "a relaxation of the film alone, in VASP, with no result: 15,414 s on 16 vCPUs (AMD EPYC)."]}